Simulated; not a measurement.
{"material": "amorphous Tb₀.₆P₀.₄O₁.₉ on Ge₇Sn", "family": "amorphous insulators on silicon, germanium and other cubic channels", "design": {"channel": "Ge7Sn", "host": "Tb", "guest": "P", "share": 0.4, "nitrogen": 0}, "what": "one periodic stack of amorphous Tb₀.₆P₀.₄O₁.₉ and Ge₇Sn(001), with two interfaces", "formula": "Sn12Tb28Ge76O103P18", "method": "A stack is periodic, with two abrupt interfaces on Ge₇Sn(001), and has no native oxide, interlayer, hydrogen or fixed charge. The insulator has just enough extra anions to take the electrons of the faces' cut bonds. The channel is an unstrained, ordered cell of eight atoms, and not a random alloy. The insulator was melted and quenched between the faces by the learned potential PET-MAD, with every mass set to 25 u, under restraints that keep the channel whole, its back bonds free of anions, the anions apart and the film unpolarised. Then r²SCAN relaxed it for up to about eight steps at one k-point, with the channel's inner planes held, and lined up the two sides by the potentials at their atoms. The insulator's edges are medians over 6 cells of the glass alone, which PET-MAD quenched and r²SCAN relaxed. They are from PBE0 with 1/ε∞ of exact exchange, in one snapshot of PET-MAD's zero-point and 300 K vibrations. The channel's edges are HSE06's at r²SCAN's lattice, with the valence edge raised as spin–orbit coupling raises r²SCAN's. The code is our DFT code, but for the channel's lattice and spin–orbit shift and the glass's ε∞, which are VASP's.", "check_against_measurements": {"summary": "This method failed its check, against internal photoemission from one group on 12 channels and photoemission from seven groups on silicon. Between channels, a change in the insulator's conduction edge over the channel's valence edge was 0.68 eV off (root mean square), where 0.5 was allowed and predicting no change gives 0.70. A change of insulator was 0.69 eV off for electrons, against 0.64, and 0.87 for holes, against 0.92. Without silica, both were about twice as far off as predicting no change. Against internal photoemission, the conduction edges of insulators other than silica lay 0.5 eV too low on silicon, on average, and 0.5 eV too high on germanium. Barriers for holes were 0.7 eV too high on average, and Al₂O₃'s and HfO₂'s on silicon 0.9 to 2.3 eV too high. Nine of the alloy channels weren't compared, SiGe among them. The channel's gap, which the barrier for electrons subtracts, is unchecked, as are the density, the permittivity and the bonds.", "properties": {}}, "known_limit": "Where our DFT code holds a lanthanide's 4f shell in the core, it uses pslibrary's PAW files with an added f projector. That projector was set by agreement with VASP, so a repeat in VASP isn't wholly independent.", "caveats": ["The potential feels no long-range field, and it sets where the ions near the interface end up, and so the interface's dipole. Melting eight pairs again in r²SCAN moved their mean barriers by up to 0.7 eV, and the standard errors leave that out.", "A stack has a gap if r²SCAN gives it over 0.3 eV at its one k-point. The others are averaged in, and the mean is unsound if they are the majority.", "The learned potential treated Tb as Y. DFT has Tb with its 4f shell in the core, so the edges leave out any 4f levels.", "By our own rule, a cell is partly crystallised if its cations' strongest Bragg peak is over half a perfect crystal's. Glassy ones have 0.15 to 0.4 of it, and some lie between.", "The hybrid's gaps of these glasses can miss those of real films by about 2 eV either way. Silica's is 9.9 eV against a measured 8.9 (Afanas'ev and Stesmans, 2000)."], "caution": "Some of these results are doubtful; see the notes after them.", "this_stack": {"electron_barrier_ev": 2.799, "hole_barrier_ev": 4.46, "r2scan_gap_at_one_k_point_ev": 0.565}, "mean_of_all_stacks": {"electron_barrier_ev": 3.927, "hole_barrier_ev": 3.334, "percent_with_a_gap": 70.0}, "partly_crystallised": false, "strongest_bragg_peak_of_the_cations": 0.164, "mean_atom_of_the_channel_faces": {"bonds_to_insulator_anions": 2.188, "bonds_to_insulator_cations": 0.0, "bonds_along_the_face": 0.0, "share_with_under_four_bonds": 0.125}, "largest_force_left_ev_angstrom": 0.237, "quench_ps": 13.8, "structure_from_learned_potential": {"lattice_angstrom": [[11.592, 0.0, 0.0], [0.0, 11.592, 0.0], [0.0, 0.0, 32.186]], "sites_fractional": [["Ge", 0.0433, 0.9983, 0.4549], ["Ge", 0.2424, 0.234, 0.4488], ["Ge", 0.9796, 0.4589, 0.4492], ["Ge", 0.2489, 0.728, 0.4561], ["Ge", 0.6075, 0.0475, 0.481], ["Ge", 0.7585, 0.2611, 0.4443], ["Ge", 0.5246, 0.5579, 0.4594], ["Ge", 0.7294, 0.7932, 0.4729], ["Ge", 0.1272, 0.3664, 0.4032], ["Sn", 0.4102, 0.101, 0.4153], ["Ge", 0.1412, 0.8639, 0.4074], ["Sn", 0.3824, 0.6291, 0.4018], ["Ge", 0.6218, 0.3919, 0.4097], ["Sn", 0.8871, 0.1088, 0.4075], ["Ge", 0.6219, 0.8982, 0.4117], ["Sn", 0.8573, 0.6408, 0.415], ["Ge", 0.0024, 0.2484, 0.3592], ["Ge", 0.2562, 0.0003, 0.363], ["Ge", 0.0023, 0.7506, 0.3637], ["Ge", 0.2458, 0.4951, 0.3597], ["Ge", 0.5022, 0.256, 0.3638], ["Ge", 0.7478, 0.9962, 0.3602], ["Ge", 0.5122, 0.7664, 0.3603], ["Ge", 0.75, 0.5027, 0.3619], ["Ge", 0.125, 0.125, 0.3166], ["Ge", 0.375, 0.375, 0.3166], ["Ge", 0.125, 0.625, 0.3166], ["Ge", 0.375, 0.875, 0.3166], ["Ge", 0.625, 0.125, 0.3166], ["Ge", 0.875, 0.375, 0.3166], ["Ge", 0.625, 0.625, 0.3166], ["Ge", 0.875, 0.875, 0.3166], ["Ge", 0.0041, 0.9959, 0.2731], ["Ge", 0.2459, 0.2541, 0.2731], ["Ge", 0.0041, 0.4959, 0.2731], ["Ge", 0.2459, 0.7541, 0.2731], ["Ge", 0.5041, 0.9959, 0.2731], ["Ge", 0.7459, 0.2541, 0.2731], ["Ge", 0.5041, 0.4959, 0.2731], ["Ge", 0.7459, 0.7541, 0.2731], ["Ge", 0.125, 0.375, 0.2266], ["Sn", 0.375, 0.125, 0.2266], ["Ge", 0.125, 0.875, 0.2266], ["Sn", 0.375, 0.625, 0.2266], ["Ge", 0.625, 0.375, 0.2266], ["Sn", 0.875, 0.125, 0.2266], ["Ge", 0.625, 0.875, 0.2266], ["Sn", 0.875, 0.625, 0.2266], ["Ge", 0.0041, 0.2541, 0.1801], ["Ge", 0.2459, 0.9959, 0.1801], ["Ge", 0.0041, 0.7541, 0.1801], ["Ge", 0.2459, 0.4959, 0.1801], ["Ge", 0.5041, 0.2541, 0.1801], ["Ge", 0.7459, 0.9959, 0.1801], ["Ge", 0.5041, 0.7541, 0.1801], ["Ge", 0.7459, 0.4959, 0.1801], ["Ge", 0.125, 0.125, 0.1365], ["Ge", 0.375, 0.375, 0.1365], ["Ge", 0.125, 0.625, 0.1365], ["Ge", 0.375, 0.875, 0.1365], ["Ge", 0.625, 0.125, 0.1365], ["Ge", 0.875, 0.375, 0.1365], ["Ge", 0.625, 0.625, 0.1365], ["Ge", 0.875, 0.875, 0.1365], ["Ge", 0.0097, 0.9874, 0.0895], ["Ge", 0.2406, 0.2609, 0.0935], ["Ge", 0.9985, 0.5062, 0.0952], ["Ge", 0.2557, 0.7468, 0.0894], ["Ge", 0.4963, 0.0054, 0.0917], ["Ge", 0.7473, 0.2518, 0.0951], ["Ge", 0.5075, 0.495, 0.0895], ["Ge", 0.7431, 0.7595, 0.0907], ["Ge", 0.1245, 0.3929, 0.0508], ["Sn", 0.3632, 0.1379, 0.0438], ["Ge", 0.1322, 0.8611, 0.0415], ["Sn", 0.3879, 0.6264, 0.0362], ["Ge", 0.6147, 0.3494, 0.0474], ["Sn", 0.8765, 0.1268, 0.0471], ["Ge", 0.6208, 0.8885, 0.0455], ["Sn", 0.8793, 0.6327, 0.045], ["Ge", 0.9825, 0.2909, 0.0083], ["Ge", 0.2486, 0.9882, 0.9942], ["Ge", 0.0362, 0.7172, 0.9928], ["Ge", 0.2324, 0.4993, 0.995], ["Ge", 0.4911, 0.234, 0.9838], ["Ge", 0.7161, 0.0373, 0.9993], ["Ge", 0.4891, 0.8053, 0.9921], ["Ge", 0.7614, 0.4651, 0.011], ["O", 0.1835, 0.5859, 0.7373], ["O", 0.7697, 0.9863, 0.9496], ["O", 0.9219, 0.6347, 0.707], ["Tb", 0.6454, 0.1039, 0.8104], ["Tb", 0.9108, 0.0556, 0.7172], ["O", 0.1242, 0.1347, 0.462], ["P", 0.1698, 0.4669, 0.7198], ["P", 0.4962, 0.4828, 0.748], ["O", 0.1376, 0.8276, 0.7507], ["P", 0.0769, 0.9931, 0.6209], ["O", 0.4318, 0.3594, 0.5544], ["Tb", 0.9056, 0.3507, 0.5396], ["O", 0.3087, 0.7166, 0.8268], ["O", 0.4044, 0.5617, 0.5792], ["P", 0.9006, 0.5098, 0.8291], ["Tb", 0.9805, 0.6468, 0.5231], ["O", 0.7058, 0.9364, 0.5039], ["O", 0.9361, 0.2361, 0.655], ["Tb", 0.3336, 0.2068, 0.7374], ["O", 0.4115, 0.5514, 0.4978], ["O", 0.0804, 0.3255, 0.5663], ["O", 0.8392, 0.1602, 0.9064], ["O", 0.0481, 0.4551, 0.6946], ["P", 0.7022, 0.5631, 0.9253], ["O", 0.8114, 0.7636, 0.8252], ["O", 0.0054, 0.8732, 0.8081], ["O", 0.5529, 0.4386, 0.8456], ["O", 0.2895, 0.2182, 0.8052], ["Tb", 0.1064, 0.16, 0.5327], ["Tb", 0.9137, 0.7598, 0.8878], ["Tb", 0.4956, 0.0184, 0.9208], ["O", 0.5979, 0.1148, 0.9756], ["O", 0.385, 0.0834, 0.6259], ["O", 0.0432, 0.2544, 0.9603], ["P", 0.6936, 0.7946, 0.8061], ["Tb", 0.387, 0.556, 0.6538], ["O", 0.1371, 0.7029, 0.5652], ["O", 0.2597, 0.061, 0.5421], ["O", 0.187, 0.5396, 0.8438], ["O", 0.4563, 0.3583, 0.7521], ["O", 0.8741, 0.4928, 0.6516], ["O", 0.0592, 0.0332, 0.7581], ["Tb", 0.5911, 0.7663, 0.7069], ["O", 0.167, 0.5152, 0.6009], ["Tb", 0.9165, 0.7479, 0.7647], ["P", 0.4693, 0.9775, 0.7373], ["O", 0.8678, 0.5366, 0.5585], ["O", 0.7573, 0.6755, 0.9112], ["O", 0.8488, 0.4305, 0.7256], ["O", 0.0906, 0.1166, 0.6056], ["O", 0.6047, 0.6887, 0.4845], ["O", 0.9182, 0.1609, 0.5321], ["O", 0.4121, 0.7257, 0.6898], ["Tb", 0.9215, 0.329, 0.91], ["O", 0.0395, 0.6758, 0.6329], ["O", 0.195, 0.021, 0.9435], ["O", 0.7048, 0.7408, 0.7615], ["P", 0.3503, 0.1969, 0.8473], ["Tb", 0.4359, 0.4361, 0.9098], ["O", 0.5719, 0.5731, 0.913], ["P", 0.3401, 0.192, 0.6492], ["Tb", 0.2248, 0.8821, 0.5465], ["P", 0.8175, 0.2248, 0.6318], ["O", 0.9333, 0.5719, 0.8686], ["O", 0.2064, 0.9554, 0.8097], ["Tb", 0.2214, 0.9254, 0.8779], ["O", 0.7256, 0.2424, 0.666], ["P", 0.496, 0.4595, 0.5743], ["O", 0.0367, 0.463, 0.5021], ["O", 0.6345, 0.705, 0.5813], ["O", 0.2488, 0.2937, 0.5012], ["O", 0.941, 0.5714, 0.7905], ["O", 0.7708, 0.1442, 0.7524], ["Tb", 0.3994, 0.1657, 0.558], ["Tb", 0.1478, 0.3649, 0.8273], ["O", 0.997, 0.922, 0.5915], ["O", 0.397, 0.8981, 0.884], ["O", 0.6801, 0.9252, 0.802], ["O", 0.5525, 0.824, 0.9422], ["O", 0.4527, 0.8623, 0.7612], ["O", 0.4235, 0.5744, 0.7677], ["Tb", 0.1102, 0.3112, 0.6312], ["O", 0.6893, 0.1814, 0.4851], ["Tb", 0.2339, 0.4696, 0.527], ["P", 0.6731, 0.7838, 0.6165], ["O", 0.3383, 0.6138, 0.8929], ["O", 0.2283, 0.1812, 0.6765], ["Tb", 0.4925, 0.7357, 0.8844], ["O", 0.7264, 0.7019, 0.6514], ["P", 0.242, 0.6495, 0.8608], ["O", 0.2752, 0.4073, 0.9533], ["O", 0.5325, 0.5152, 0.7036], ["O", 0.2549, 0.4414, 0.6842], ["Tb", 0.3708, 0.8806, 0.6418], ["Tb", 0.4704, 0.7111, 0.5371], ["P", 0.7904, 0.0374, 0.9048], ["O", 0.3306, 0.3159, 0.8696], ["O", 0.864, 0.3573, 0.4695], ["O", 0.6223, 0.4792, 0.771], ["O", 0.3867, 0.9224, 0.9793], ["O", 0.3023, 0.2751, 0.6139], ["O", 0.385, 0.834, 0.5782], ["O", 0.5703, 0.9541, 0.7079], ["O", 0.0188, 0.98, 0.6636], ["O", 0.8718, 0.8758, 0.7144], ["O", 0.8014, 0.3239, 0.599], ["Tb", 0.8525, 0.999, 0.5515], ["Tb", 0.2104, 0.2232, 0.9292], ["O", 0.6693, 0.046, 0.8827], ["O", 0.6036, 0.4939, 0.5502], ["Tb", 0.3083, 0.7308, 0.7576], ["O", 0.1591, 0.6332, 0.485], ["O", 0.3577, 0.0083, 0.7137], ["O", 0.9437, 0.385, 0.8315], ["O", 0.1282, 0.6004, 0.9752], ["P", 0.915, 0.5068, 0.6956], ["O", 0.5716, 0.8425, 0.638], ["O", 0.8503, 0.7683, 0.5057], ["O", 0.3284, 0.7989, 0.4966], ["O", 0.4757, 0.1585, 0.8467], ["O", 0.5348, 0.4478, 0.6205], ["O", 0.0912, 0.2896, 0.8824], ["O", 0.2556, 0.6901, 0.6331], ["O", 0.2765, 0.1121, 0.8726], ["O", 0.5127, 0.0696, 0.5219], ["O", 0.8078, 0.1073, 0.6108], ["O", 0.6858, 0.3028, 0.8056], ["P", 0.1041, 0.9258, 0.7819], ["O", 0.7594, 0.4523, 0.9107], ["O", 0.4317, 0.2381, 0.6788], ["O", 0.1929, 0.9283, 0.62], ["O", 0.7593, 0.5019, 0.8272], ["O", 0.4014, 0.1737, 0.9423], ["O", 0.8685, 0.9513, 0.8835], ["P", 0.1492, 0.646, 0.6092], ["P", 0.6511, 0.4262, 0.8166], ["Tb", 0.7368, 0.5185, 0.6035], ["O", 0.4941, 0.086, 0.7647], ["O", 0.9863, 0.7803, 0.948], ["O", 0.0423, 0.9602, 0.5089], ["O", 0.8716, 0.381, 0.9828], ["O", 0.5949, 0.7404, 0.8297], ["O", 0.1547, 0.7356, 0.8796], ["Tb", 0.915, 0.8029, 0.6544], ["O", 0.6976, 0.5632, 0.9741], ["Tb", 0.7088, 0.3019, 0.7286], ["O", 0.7747, 0.8621, 0.6049], ["O", 0.1753, 0.3683, 0.7517], ["O", 0.5315, 0.3614, 0.9592]]}, "structure_after_r2scan": {"lattice_angstrom": [[11.592, 0.0, 0.0], [0.0, 11.592, 0.0], [0.0, 0.0, 32.186]], "sites_fractional": [["Ge", 0.0393, 0.9934, 0.4551], ["Ge", 0.242, 0.2211, 0.4509], ["Ge", 0.9918, 0.4552, 0.4504], ["Ge", 0.2432, 0.7243, 0.4536], ["Ge", 0.631, 0.0649, 0.4852], ["Ge", 0.7605, 0.2603, 0.444], ["Ge", 0.5238, 0.5563, 0.4566], ["Ge", 0.7277, 0.7939, 0.4742], ["Ge", 0.1338, 0.3616, 0.4027], ["Sn", 0.4066, 0.0896, 0.4093], ["Ge", 0.1369, 0.8634, 0.4073], ["Sn", 0.3857, 0.6362, 0.4006], ["Ge", 0.622, 0.3865, 0.4099], ["Sn", 0.8821, 0.1036, 0.4075], ["Ge", 0.5948, 0.924, 0.4138], ["Sn", 0.8652, 0.6361, 0.4149], ["Ge", 0.0016, 0.2456, 0.3599], ["Ge", 0.2488, 0.9968, 0.361], ["Ge", 0.0014, 0.7513, 0.3629], ["Ge", 0.2493, 0.4965, 0.3599], ["Ge", 0.5007, 0.2553, 0.363], ["Ge", 0.7394, 0.9921, 0.3604], ["Ge", 0.5191, 0.7725, 0.3595], ["Ge", 0.7477, 0.5026, 0.3624], ["Ge", 0.125, 0.125, 0.3166], ["Ge", 0.375, 0.375, 0.3166], ["Ge", 0.125, 0.625, 0.3166], ["Ge", 0.375, 0.875, 0.3166], ["Ge", 0.625, 0.125, 0.3166], ["Ge", 0.875, 0.375, 0.3166], ["Ge", 0.625, 0.625, 0.3166], ["Ge", 0.875, 0.875, 0.3166], ["Ge", 0.0041, 0.9959, 0.2731], ["Ge", 0.2459, 0.2541, 0.2731], ["Ge", 0.0041, 0.4959, 0.2731], ["Ge", 0.2459, 0.7541, 0.2731], ["Ge", 0.5041, 0.9959, 0.2731], ["Ge", 0.7459, 0.2541, 0.2731], ["Ge", 0.5041, 0.4959, 0.2731], ["Ge", 0.7459, 0.7541, 0.2731], ["Ge", 0.125, 0.375, 0.2266], ["Sn", 0.375, 0.125, 0.2266], ["Ge", 0.125, 0.875, 0.2266], ["Sn", 0.375, 0.625, 0.2266], ["Ge", 0.625, 0.375, 0.2266], ["Sn", 0.875, 0.125, 0.2266], ["Ge", 0.625, 0.875, 0.2266], ["Sn", 0.875, 0.625, 0.2266], ["Ge", 0.0041, 0.2541, 0.1801], ["Ge", 0.2459, 0.9959, 0.1801], ["Ge", 0.0041, 0.7541, 0.1801], ["Ge", 0.2459, 0.4959, 0.1801], ["Ge", 0.5041, 0.2541, 0.1801], ["Ge", 0.7459, 0.9959, 0.1801], ["Ge", 0.5041, 0.7541, 0.1801], ["Ge", 0.7459, 0.4959, 0.1801], ["Ge", 0.125, 0.125, 0.1365], ["Ge", 0.375, 0.375, 0.1365], ["Ge", 0.125, 0.625, 0.1365], ["Ge", 0.375, 0.875, 0.1365], ["Ge", 0.625, 0.125, 0.1365], ["Ge", 0.875, 0.375, 0.1365], ["Ge", 0.625, 0.625, 0.1365], ["Ge", 0.875, 0.875, 0.1365], ["Ge", 0.008, 0.9853, 0.0901], ["Ge", 0.2408, 0.2612, 0.0942], ["Ge", 0.9978, 0.5092, 0.0946], ["Ge", 0.2563, 0.7432, 0.09], ["Ge", 0.4967, 0.0054, 0.092], ["Ge", 0.7473, 0.2505, 0.0958], ["Ge", 0.5085, 0.4932, 0.0899], ["Ge", 0.746, 0.7573, 0.0908], ["Ge", 0.1225, 0.3912, 0.0516], ["Sn", 0.3658, 0.1402, 0.0446], ["Ge", 0.1296, 0.8555, 0.0432], ["Sn", 0.3863, 0.6211, 0.0354], ["Ge", 0.6158, 0.3473, 0.0482], ["Sn", 0.8713, 0.1209, 0.0471], ["Ge", 0.6204, 0.8843, 0.0468], ["Sn", 0.8808, 0.6349, 0.0419], ["Ge", 0.9798, 0.2863, 0.0114], ["Ge", 0.2521, 0.9841, 0.0013], ["Ge", 0.0394, 0.7214, 0.9889], ["Ge", 0.2273, 0.4956, 0.9954], ["Ge", 0.4969, 0.2286, 0.986], ["Ge", 0.7121, 0.0269, 0.9997], ["Ge", 0.4889, 0.8019, 0.9942], ["Ge", 0.7615, 0.4636, 0.013], ["O", 0.1517, 0.5653, 0.7422], ["O", 0.7659, 0.9705, 0.9506], ["O", 0.9053, 0.6022, 0.7037], ["Tb", 0.6326, 0.0825, 0.81], ["Tb", 0.8921, 0.0224, 0.7183], ["O", 0.1202, 0.1283, 0.4634], ["P", 0.1527, 0.4455, 0.7247], ["P", 0.4938, 0.4648, 0.7471], ["O", 0.1299, 0.8065, 0.76], ["P", 0.0718, 0.9645, 0.6227], ["O", 0.4102, 0.3554, 0.5574], ["Tb", 0.8765, 0.3157, 0.535], ["O", 0.3111, 0.6833, 0.8279], ["O", 0.3999, 0.5583, 0.5785], ["P", 0.8857, 0.4839, 0.8285], ["Tb", 0.9682, 0.6245, 0.5256], ["O", 0.7114, 0.9354, 0.5073], ["O", 0.9103, 0.2002, 0.6567], ["Tb", 0.3241, 0.1981, 0.7364], ["O", 0.4106, 0.5427, 0.4958], ["O", 0.0404, 0.3011, 0.5693], ["O", 0.8257, 0.1446, 0.9071], ["O", 0.0291, 0.4173, 0.7023], ["P", 0.7018, 0.552, 0.9264], ["O", 0.7842, 0.7369, 0.8248], ["O", 0.9856, 0.8156, 0.8153], ["O", 0.5446, 0.3981, 0.8495], ["O", 0.2827, 0.1898, 0.8065], ["Tb", 0.1042, 0.1491, 0.5353], ["Tb", 0.9106, 0.7485, 0.8835], ["Tb", 0.4789, 0.0114, 0.9207], ["O", 0.595, 0.1042, 0.9756], ["O", 0.3718, 0.0725, 0.6269], ["O", 0.0382, 0.2459, 0.9633], ["P", 0.6683, 0.7703, 0.8053], ["Tb", 0.3669, 0.5381, 0.6546], ["O", 0.1486, 0.6525, 0.5605], ["O", 0.2589, 0.0428, 0.5423], ["O", 0.1824, 0.5152, 0.8477], ["O", 0.4821, 0.3328, 0.7438], ["O", 0.8888, 0.4531, 0.6473], ["O", 0.0138, 0.9881, 0.7679], ["Tb", 0.5843, 0.7291, 0.7018], ["O", 0.1713, 0.4815, 0.6057], ["Tb", 0.8922, 0.7131, 0.7652], ["P", 0.4407, 0.9589, 0.7386], ["O", 0.8499, 0.5089, 0.5556], ["O", 0.7608, 0.664, 0.9133], ["O", 0.8131, 0.4031, 0.718], ["O", 0.0732, 0.0872, 0.6061], ["O", 0.6014, 0.6829, 0.4833], ["O", 0.9192, 0.1309, 0.5274], ["O", 0.3986, 0.7046, 0.6905], ["Tb", 0.9136, 0.3097, 0.9131], ["O", 0.0238, 0.6426, 0.6228], ["O", 0.1943, 0.0191, 0.9515], ["O", 0.6815, 0.719, 0.7605], ["P", 0.3406, 0.1729, 0.8494], ["Tb", 0.4354, 0.413, 0.9116], ["O", 0.5738, 0.5574, 0.9113], ["P", 0.3154, 0.1798, 0.6476], ["Tb", 0.214, 0.8662, 0.5493], ["P", 0.7982, 0.1875, 0.6297], ["O", 0.9252, 0.5637, 0.8624], ["O", 0.161, 0.9394, 0.8237], ["Tb", 0.1965, 0.9065, 0.8913], ["O", 0.698, 0.197, 0.6611], ["P", 0.4845, 0.4507, 0.5756], ["O", 0.0374, 0.4494, 0.504], ["O", 0.632, 0.6914, 0.5758], ["O", 0.2482, 0.2816, 0.5029], ["O", 0.9102, 0.5299, 0.7855], ["O", 0.7494, 0.1129, 0.7508], ["Tb", 0.3943, 0.1568, 0.558], ["Tb", 0.1419, 0.3417, 0.8303], ["O", 0.0114, 0.8828, 0.5905], ["O", 0.3746, 0.877, 0.8903], ["O", 0.6576, 0.9012, 0.8017], ["O", 0.547, 0.8148, 0.9436], ["O", 0.4134, 0.857, 0.7669], ["O", 0.3886, 0.5259, 0.7628], ["Tb", 0.0776, 0.2942, 0.6323], ["O", 0.7134, 0.2075, 0.4939], ["Tb", 0.2407, 0.4724, 0.5235], ["P", 0.6735, 0.7568, 0.6133], ["O", 0.336, 0.5913, 0.8959], ["O", 0.209, 0.1674, 0.6771], ["Tb", 0.4812, 0.7211, 0.8874], ["O", 0.7193, 0.6647, 0.6466], ["P", 0.241, 0.6251, 0.8629], ["O", 0.2716, 0.3982, 0.9554], ["O", 0.538, 0.5183, 0.7064], ["O", 0.2385, 0.4291, 0.689], ["Tb", 0.3762, 0.8744, 0.6442], ["Tb", 0.4643, 0.7049, 0.5356], ["P", 0.7785, 0.0212, 0.9056], ["O", 0.3219, 0.2948, 0.8697], ["O", 0.8715, 0.3579, 0.4644], ["O", 0.6001, 0.4808, 0.7788], ["O", 0.3862, 0.9186, 0.9825], ["O", 0.2683, 0.2515, 0.6108], ["O", 0.3802, 0.8229, 0.5801], ["O", 0.5247, 0.9158, 0.7047], ["O", 0.0031, 0.9478, 0.6633], ["O", 0.8521, 0.8403, 0.7136], ["O", 0.7833, 0.2916, 0.5985], ["Tb", 0.8635, 0.9641, 0.5491], ["Tb", 0.2075, 0.2144, 0.9331], ["O", 0.6563, 0.0276, 0.8845], ["O", 0.5954, 0.4695, 0.5518], ["Tb", 0.2944, 0.7039, 0.76], ["O", 0.1555, 0.6177, 0.4781], ["O", 0.3319, 0.005, 0.7165], ["O", 0.9354, 0.3633, 0.8357], ["O", 0.1269, 0.5981, 0.9742], ["P", 0.9007, 0.4727, 0.6936], ["O", 0.5762, 0.818, 0.6366], ["O", 0.8453, 0.761, 0.5098], ["O", 0.3153, 0.7863, 0.4981], ["O", 0.4661, 0.1326, 0.8482], ["O", 0.5201, 0.4388, 0.6222], ["O", 0.084, 0.266, 0.8853], ["O", 0.2371, 0.6698, 0.6337], ["O", 0.2726, 0.0909, 0.8776], ["O", 0.5292, 0.0836, 0.5247], ["O", 0.8002, 0.0746, 0.6059], ["O", 0.6701, 0.2846, 0.7998], ["P", 0.0767, 0.8913, 0.7923], ["O", 0.7641, 0.4426, 0.9135], ["O", 0.4071, 0.2379, 0.6745], ["O", 0.1929, 0.9135, 0.6264], ["O", 0.7458, 0.47, 0.832], ["O", 0.4058, 0.1803, 0.9421], ["O", 0.8552, 0.9383, 0.8821], ["P", 0.1441, 0.6117, 0.6072], ["P", 0.6368, 0.402, 0.8177], ["Tb", 0.7312, 0.4866, 0.604], ["O", 0.4887, 0.0688, 0.7613], ["O", 0.0106, 0.79, 0.9418], ["O", 0.0457, 0.9412, 0.5077], ["O", 0.8687, 0.3742, 0.9854], ["O", 0.5672, 0.7179, 0.8278], ["O", 0.1559, 0.7132, 0.8805], ["Tb", 0.9098, 0.7676, 0.6542], ["O", 0.6904, 0.5541, 0.9749], ["Tb", 0.6783, 0.2643, 0.7235], ["O", 0.7804, 0.8312, 0.6054], ["O", 0.1705, 0.3456, 0.7555], ["O", 0.5392, 0.3566, 0.9622]]}, "definitions": "The barrier for holes is the channel's valence edge less the insulator's, and that for electrons is the insulator's conduction edge less the channel's. By our own rule, the glass's valence edge passes over one filled level for every 20 anions, which in oxides usually puts it 0.2 to 0.7 eV under the highest, and with nitrogen can put it further. Its conduction edge passes over up to as many empty levels that are spread over fewer than ten atoms.", "notes_on_the_results": {"caveats": ["The channel has next to no gap in this calculation, and any that the real one has would lower the barrier for electrons."]}, "run_times": ["r²SCAN and HSE06 on the channel's crystal in our DFT code (8 atoms): 55 s on 16 vCPUs (Intel Xeon).", "melt, quench and vibrations of the glass with PET-MAD, 6 runs (104 atoms): 1,727 to 1,852 s each on 4 vCPUs (AMD EPYC).", "r²SCAN relaxation of the glass in our DFT code, 6 runs (104 atoms): 229 to 888 s each on 16 vCPUs (AMD EPYC, Intel Xeon).", "levels of the glass in our DFT code, once with HSE06 and twice with dielectric-dependent PBE0, 6 runs (104 atoms): 313 to 579 s each on 16 vCPUs (Intel Xeon).", "melt and quench of the insulator on the channel with PET-MAD, 10 runs (237 atoms): 518 to 1,222 s each on 16 vCPUs (AMD EPYC, Intel Xeon).", "r²SCAN relaxation of the stack in our DFT code, 10 runs (237 atoms): 330 to 985 s each on 16 vCPUs (AMD EPYC, Intel Xeon)."]}